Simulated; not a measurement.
{"formula": "CoIn2Se4", "space_group": "I-4", "property": "magnetic ordering temperature, exchange couplings and magnons", "method": {"name": "r²SCAN+rVV10 fit to collinear orders' energies, with a classical Monte Carlo", "program": "The DFT code and UppASD 6.0.2", "known_error": "On insulators in our tests, it came within a quarter of the measured ordering temperature for 8 of 17, and was mostly too high."}, "notes": ["These values belong to the calculated collinear order, which may well not be the real one, and another order would have others.", "The couplings are from the energies of collinear orders, with the relaxed crystal held. 12 runs were made, in cells of up to 28 atoms. The k-meshes have 16 to 36 points.", "The Curie–Weiss temperature is much rougher than an ordering temperature, and can have the wrong sign where couplings compete.", "A coupling's neighbours are the number of such pairs that an atom of its first site has, on average.", "With the same couplings, quantum spins S would have mean-field and Curie–Weiss temperatures (S + 1)/S times as large as these classical ones.", "The remaining notes are on the crystal's structure and ground state.", "Without a U, the gap in r²SCAN+rVV10 of a compound with moments on an open d shell can be several times too narrow.", "r²SCAN+rVV10 can choose the wrong magnetic order, or give one to a crystal that really has none."], "caution": "Some of these results are doubtful; see the notes after them.", "values": {"neel_temperature_K": null, "mean_field_temperature_K": null, "curie_weiss_temperature_K": -75, "model_keeps_the_order": null, "magnon_bandwidth_meV": null, "mean_spins_with_what_they_induce_μB": {"Co": 3.0}, "chief_couplings": [{"pair": "Co–Co", "distance_Å": 5.68, "neighbours": 4, "spins": "half opposed", "J_meV": -0.74}, {"pair": "Co–Co", "distance_Å": 7.01, "neighbours": 8, "spins": "half opposed", "J_meV": -0.74}, {"pair": "Co–Co", "distance_Å": 8.03, "neighbours": 4, "spins": "opposed", "J_meV": -2.64}]}, "structure": {"cell": {"a": 5.678, "c": 11.494}, "sites": [["Co", "2a", 0, 0, 0], ["In", "2b", 0, 0, 0.5], ["In", "2c", 0, 0.5, 0.25], ["Se", "8g", 0.2111, 0.2591, 0.8704]], "relaxed_in": "r²SCAN+rVV10", "starting_structure": "a calculated one from the Alexandria database"}, "ground_state": {"method": "r²SCAN+rVV10", "program": "dft", "energy_above_hull_meV_per_atom": 0, "magnetic_order": "antiferromagnetic"}, "notes_on_the_results": {"notes": ["They are fitted to E = −Σ J e·e over pairs of unit vectors, so a positive J favours parallel spins. There are 3 couplings, out to 8.0 Å, which take in those of longer bonds. The fit misses the energies by 0.77 meV per spin, where those energies span 16 meV per spin. So large a misfit could hide weak couplings that matter, so the results are rough.", "All of one atom's couplings add up to: Co +10.6 meV. In such a sum each counts as positive where it favours this order. In the model, parallel spins lie 15 meV per spin above this order, with the structure held.", "Cooled in UppASD, the model ends in a spiral or canted state, 0.18 meV per spin below this order. That gain is 3.3% of the cooled state's energy. In that state the Co–Co pairs at 7.01 Å that are parallel in this order have a mean cosine of −0.14, and the Co–Co pairs at 7.01 Å that are opposed in this order have a mean cosine of −0.09. The gain is under twice what the fit misses its own energies by, so it doesn't show which state is really lower.", "In a classical Monte Carlo (UppASD) the cooled state orders at 22 K, against 42 K in mean field. Since that state isn't the collinear order that was calculated, neither of its temperatures is given as a value."]}, "run_times": {"this_property": ["r²SCAN+rVV10 single point, 8 runs (spin-polarised): from 12 s (14 atoms, 30 k-points) to 28 s (28 atoms, 18 k-points) on 16 vCPUs, summing to 2.4 min.", "r²SCAN+rVV10 single point, 4 runs (14 atoms, spin-polarised): from 20 s (36 k-points) to 31 s (30 k-points) on 4 vCPUs (AMD EPYC), summing to 1.7 min.", "UppASD, classical Heisenberg Monte Carlo temperature scan with the model's ground state (2 spins and 16 couplings per cell, supercells of some thousands of spins): 72 s on 16 vCPUs (AMD EPYC).", "Together these used 64 vCPU-minutes."]}}